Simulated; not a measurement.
{"formula": "C6H3KN2O4", "space_group": "Cc", "property": "band gap", "method": {"name": "HSE06, without phonons or spin–orbit coupling, but for the values that name the coupling", "program": "dft", "known_error": "In our tests on 150 semiconductors to which it gave 1 to 4 eV, HSE06 missed the measured gap by 0.3 eV on average, and was up to about 1 eV too narrow in ionic ones."}, "notes": ["Coordinates of k are in the reciprocal axes of the conventional cell."], "structure": {"cell": {"a": 4.207, "b": 12.348, "c": 13.736, "beta": 91.99}, "sites": [["K", "4a", 0, -0.0004, 0], ["C", "4a", -0.0008, 0.4406, 0.7489], ["C", "4a", 0.0984, 0.2716, 0.1069], ["C", "4a", 0.1803, 0.2838, 0.8161], ["C", "4a", 0.3156, 0.216, 0.1814], ["C", "4a", 0.3964, 0.2276, 0.8904], ["C", "4a", 0.4977, 0.2753, 0.2488], ["O", "4a", 0.0656, 0.2064, 0.4429], ["O", "4a", 0.0902, 0.3714, 0.1021], ["O", "4a", 0.4045, 0.128, 0.8956], ["O", "4a", 0.4308, 0.2942, 0.5544], ["N", "4a", 0.1784, 0.3919, 0.8177], ["N", "4a", 0.3193, 0.1078, 0.1801], ["H", "4a", -0.0001, 0.4718, 0.2488], ["H", "4a", 0.244, 0.2497, 0.4975], ["H", "4a", 0.4973, 0.363, 0.2487]], "relaxed_in": "r²SCAN+rVV10", "starting_structure": "a measured one from the Crystallography Open Database"}, "values": {"band_gap_eV": 3.87, "gap_type": "indirect", "valence_top_at": "Γ", "conduction_bottom_at": "zone-boundary point k = (0, 1, 0)", "least_direct_gap_eV": 3.95, "least_direct_gap_at": "Γ", "band_gap_with_spin_orbit_eV": 3.87}, "ground_state": {"method": "r²SCAN+rVV10", "program": "dft", "energy_above_hull_meV_per_atom": 185, "band_gap_eV": 2.65, "magnetic_order": "none"}, "notes_on_the_results": {"notes": ["Spin–orbit coupling doesn't change the gap in r²SCAN on this structure, and so is taken not to change HSE06's."]}, "run_times": {"this_property": ["HSE06 single point with band energies (32 atoms, 24 k-points, bands at 5 k-points): 44 s on 16 vCPUs (AMD EPYC).", "r²SCAN single point (32 atoms, 24 k-points): 18 s on 4 vCPUs (AMD EPYC).", "r²SCAN single point (32 atoms, 108 k-points): 16 s on 16 vCPUs (AMD EPYC).", "r²SCAN single point with band energies, 2 runs (32 atoms, 24 k-points): 13 s (bands at 30 k-points) and 18 s (bands at 64 k-points) on 16 vCPUs (AMD EPYC).", "r²SCAN+SOC single point with band energies (32 atoms, 24 k-points, with a search for the band edges over many further k-points): 68 s on 16 vCPUs (AMD EPYC).", "Together these used 44 vCPU-minutes.", "Of these, the runs added for a study of the band edges with spin–orbit coupling (methods run: r²SCAN, r²SCAN+SOC) used 32 vCPU-minutes.", "A calculation may also rest on runs that weren't added for it."]}}